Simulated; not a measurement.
{"formula": "Fe3RuRh6", "space_group": "P2_1/m", "property": "relaxed structure and formation energy", "method": {"name": "r²SCAN", "program": "dft", "known_error": "On magnetic metals in our tests, it missed measured formation enthalpies by 0.08 eV per atom and volumes by 2% on average. Its competing phases and elements may have used any of our builds. Put on one zero, their energies agreed within 0.13 meV per atom in nine of ten, but about one magnetic run in fifty ended in another state."}, "notes": ["A learned potential took the relaxation's first steps, and DFT finished it. No distortion of lower symmetry was looked for, except any that an order of spins or orbitals brings, so the crystal may be unstable against one.", "The hull is built from a list of measured and predicted phases of these elements, in the same method. Most of those were relaxed by a learned potential and then loosely by DFT, which in a few left the potential's cell as it was.", "In our tests the cohesive energies of 22 transition metals missed by 0.4 eV per atom on average, and a compound carries its elements' errors in proportion.", "The states at the Fermi level are averaged over about 0.1 eV.", "A label such as Fe1 counts that element's sites, in the structure's order.", "The formation energy is relative to ferromagnetic bcc Fe, hcp Ru and fcc Rh.", "Our list of phases has no other structure of this formula, so none was compared.", "r²SCAN puts the magnetic metals Cr, Fe and Co too low in energy beside many of their compounds, so one that has been made can seem unstable, most of all where that element is among its competing phases. In our tests, the formation energies of CoSb, Co₂P, Zr₂Co, HfCo₂, FeGe, FeSi and Cr₃Si lay about 0.1 to 0.2 eV per atom above measured ones, but those of Pt's alloys with Cr or Fe (CrPt₃, FePt, FePt₃ and Fe₃Pt) lay about as far below.", "r²SCAN can give a metal moments that are too large, or that the real one lacks, and can choose the wrong order."], "caution": "Some of these results are doubtful; see the notes after them.", "structure": {"cell": {"a": 8.174, "b": 3.846, "c": 8.526, "beta": 93.14}, "sites": [["Fe", "2e", 0.0492, 0.25, 0.3965], ["Fe", "2e", 0.251, 0.25, 0.9837], ["Fe", "2e", 0.8512, 0.25, 0.8112], ["Ru", "2e", 0.4526, 0.25, 0.5928], ["Rh", "2e", 0.1414, 0.25, 0.6907], ["Rh", "2e", 0.3406, 0.25, 0.2924], ["Rh", "2e", 0.5548, 0.25, 0.9019], ["Rh", "2e", 0.6507, 0.25, 0.2061], ["Rh", "2e", 0.7594, 0.25, 0.5103], ["Rh", "2e", 0.9553, 0.25, 0.103]], "relaxed_in": "r²SCAN", "before_relaxation": {"source": "a calculated one from the Alexandria database", "space_group": "P2_1/m", "cell": {"a": 8.391, "b": 3.806, "c": 8.517, "beta": 91.08}, "sites": [["Fe", "2e", 0.0494, 0.25, 0.3984], ["Fe", "2e", 0.2464, 0.25, 0.9983], ["Fe", "2e", 0.8538, 0.25, 0.8011], ["Ru", "2e", 0.4519, 0.25, 0.5956], ["Rh", "2e", 0.1463, 0.25, 0.6956], ["Rh", "2e", 0.3454, 0.25, 0.2971], ["Rh", "2e", 0.5546, 0.25, 0.9002], ["Rh", "2e", 0.6523, 0.25, 0.1991], ["Rh", "2e", 0.754, 0.25, 0.504], ["Rh", "2e", 0.9515, 0.25, 0.101]]}}, "values": {"formation_energy_eV_per_atom": -0.071, "energy_above_hull_meV_per_atom": 74, "cohesive_energy_eV_per_atom": 5.36, "band_gap_eV": 0.0, "states_at_fermi_level_per_eV_per_atom": 0.75, "unenhanced_sommerfeld_coefficient_mJ_per_K2_per_mol_of_atoms": 1.77, "density_g_per_cm3": 11.0, "volume_Å3_per_atom": 13.38, "magnetic_order": "antiferromagnetic", "kind_of_order_is_decided_in_this_method": true, "net_moment_μB_per_formula_unit": 0.0, "dimensions_of_bonding": 3, "is_polar": false, "nearest_neighbours_Å": {"Fe–Rh": 2.56, "Ru–Ru": 2.63}, "neighbours": {"Fe1 and Fe3": "8 Rh at 2.56 to 2.64 Å and 4 Fe at 2.76 to 2.77 Å [cuboctahedron]", "Fe2": "10 Rh at 2.61 to 2.69 Å and 2 Fe at 2.76 Å [cuboctahedron]", "Ru": "2 Ru at 2.63 Å and 10 Rh at 2.64 to 2.74 Å [cuboctahedron]", "Rh1": "5 Fe at 2.56 to 2.64 Å, 6 Rh (2 at 2.68, 2 at 2.73 and 2 at 2.75 Å) and 1 Ru at 2.72 Å [cuboctahedron]", "Rh2 and Rh5": "4 Fe at 2.58 to 2.69 Å, 3 Ru at 2.64 to 2.71 Å and 5 Rh at 2.68 to 2.73 Å [cuboctahedron]", "Rh3": "4 Fe (1 at 2.58, 1 at 2.62 and 2 at 2.65 Å), 7 Rh at 2.67 to 2.73 Å and 1 Ru at 2.72 Å [cuboctahedron]", "Rh4": "2 Fe at 2.67 Å, 8 Rh at 2.67 to 2.70 Å and 2 Ru at 2.74 Å [cuboctahedron]", "Rh6": "7 Fe at 2.57 to 2.67 Å and 5 Rh (1 at 2.69, 2 at 2.73 and 2 at 2.75 Å) [cuboctahedron]"}, "shortest_distances_of_other_pairs_Å": {"Fe–Ru": 3.62}, "lowest_mixture_of_other_formulas": [{"formula": "FeRh", "space_group": "Pm-3m", "share_of_atoms": 0.533, "formation_energy_eV_per_atom": -0.235, "structure_is_from": "the Materials Project"}, {"formula": "FeRh7", "space_group": "Fm-3m", "share_of_atoms": 0.267, "formation_energy_eV_per_atom": -0.065, "structure_is_from": "Alexandria"}, {"formula": "RuRh", "space_group": "P-3m1", "share_of_atoms": 0.2, "formation_energy_eV_per_atom": -0.008, "structure_is_from": "Alexandria"}], "energy_above_that_mixture_meV_per_atom": 74}, "notes_on_the_results": {"notes": ["In its magnetic order, a distortion shifts atoms by up to 0.02 Å, which is averaged out in the structure that is given."]}, "run_times": {"relaxation_and_ground_state": ["The learned potential PET-OMat, first guess at the structure, which DFT may not use (20 atoms): 7 s on 4 vCPUs (Intel Xeon).", "r²SCAN single point (20 atoms, 36 k-points, spin-polarised): 43 s on 4 vCPUs (AMD EPYC).", "r²SCAN relaxation, 4 runs (spin-polarised): from 61 s (20 atoms, 150 k-points, 6 steps) to 2.5 min (40 atoms, 90 k-points, 5 steps) on 16 vCPUs (Intel Xeon), summing to 5.8 min.", "r²SCAN single point, 51 runs: from 10 s (20 atoms, 160 k-points, spin-polarised, light settings) to 4.2 min (40 atoms, 90 k-points, spin-polarised, light settings) on 16 vCPUs, summing to 55 min.", "r²SCAN single point with band energies, 2 runs (40 atoms, 180 k-points, bands at 129 k-points, spin-polarised): 4.2 to 6.8 min each on 16 vCPUs (Intel Xeon).", "Together these used 19 vCPU-hours."]}}